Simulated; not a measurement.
{"formula": "Be3AlH9", "space_group": "Cc", "property": "orbital make-up of the electronic states", "method": {"name": "r²SCAN, with Löwdin's projections of the states", "program": "our DFT code", "known_error": "In our tests on 61 crystals, our DFT code and VASP agreed within 0.05 eV on a centre and 1 point on a share nine times in ten, but another choice of orbitals often changes a share by 10 to 60% of itself, and typically moves a centre by 0.1 eV, or by 0.3 for an early metal's d and 0.7 for a metal's p."}, "notes": ["Our DFT code projects the states on free atoms' orbitals, made orthogonal by Löwdin's method, and our own script averages over energy, so counts and shares are approximate.", "A shell's centre is the mean energy of the middle 80% of its filled states, over all its element's atoms, and its marks are the means around their 10% and 90% points. Its count includes its share of the bonds, so a formally empty shell has one too.", "Energies are from the valence-band top, and states are counted down to −12 eV, or −17 for Al 3p. A shell may have gaps between its marks, so its centre is a mean and needn't be a level. Weight in a distant band can pull a mark far out, and the centre too.", "The shares of the highest filled and the lowest empty state are means over any states that are degenerate with them. Those within 0.3 eV can differ, since a flatter band nearby can outweigh that state.", "The remaining notes are on the crystal's structure and ground state.", "The gap in r²SCAN is typically 20 to 30% too narrow, by our tests."], "caution": "Some of these results are doubtful; see the notes after them.", "values": {"filled_shells": {"Al 3p": {"electrons_per_atom": 1.5, "centre_eV": -2.77, "lower_mark_eV": -4.9, "upper_mark_eV": -1.3}, "H 1s": {"electrons_per_atom": 1.1, "centre_eV": -2.35, "lower_mark_eV": -5.6, "upper_mark_eV": -0.4}}, "shares_within_0.3_eV_of_the_valence_band_top_percent": {"H 1s": 69, "Al 3p": 1, "the rest": 29}, "shares_within_0.3_eV_of_the_conduction_band_bottom_percent": {"H 1s": 3, "Al 3p": 2, "the rest": 94}, "shares_of_the_highest_filled_state_percent": {"H 1s": 74, "the rest": 26}, "shares_of_the_lowest_empty_state_percent": {"H 1s": 3, "Al 3p": 2, "the rest": 95}}, "structure": {"cell": {"a": 11.577, "b": 5.717, "c": 8.317, "beta": 127}, "sites": [["Be", "4a", 0, 0.063, 0], ["Be", "4a", 0.0967, 0.3827, 0.9058], ["Be", "4a", 0.3837, 0.0873, 0.5691], ["Al", "4a", 0.237, 0.264, 0.732], ["H", "4a", 0.0848, 0.1104, 0.6462], ["H", "4a", 0.0927, 0.1495, 0.9571], ["H", "4a", 0.1219, 0.4643, 0.5572], ["H", "4a", 0.2173, 0.3921, 0.9006], ["H", "4a", 0.2624, 0.1583, 0.5627], ["H", "4a", 0.3355, 0.0339, 0.8881], ["H", "4a", 0.379, 0.4518, 0.8235], ["H", "4a", 0.4591, 0.0811, 0.2225], ["H", "4a", 0.468, 0.2891, 0.606]], "relaxed_in": "r²SCAN", "starting_structure": "a calculated one from the Alexandria database"}, "ground_state": {"method": "r²SCAN", "program": "our DFT code", "energy_above_hull_meV_per_atom": 30, "magnetic_order": "none"}, "notes_on_the_results": {"notes": ["The rest of the states lies in shells that aren't named, such as most elements' outer s, or in no orbital, as between the atoms. At the conduction-band bottom it is so large that the named shells are a poor description."]}, "run_times": {"this_property": ["Our DFT code, r²SCAN single point with density of states (26 atoms, 5×5×5 k-mesh, 12×12×12 k-mesh for the density of states): 53 s on 16 vCPUs (Intel Xeon)."]}}